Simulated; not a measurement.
{"material": "Zr on β-Ga₂O₃(001)", "family": "contacts to zinc oxide and gallium oxide", "design": {"semiconductor": "beta-Ga2O3", "face": "(001)", "contact": "Zr"}, "name": "Zr on β-Ga₂O₃(001)", "semiconductor": "beta-Ga2O3", "semiconductor_face": "(001)", "contact": "Zr", "contact_structure": "hcp", "contact_space_group": "P6_3/mmc", "spin": "none, so any magnetic order is left out", "terminating_element": null, "segregated_element": null, "method": "Periodic cells of alternating semiconductor and contact, each with two interfaces and its own orientation of the contact, which takes the strain. The learned potential PET-MAD chose each cell's endings and arrangement. The DFT code then relaxed all but the semiconductor's middle in r²SCAN (PAW, 480 eV). A barrier joins r²SCAN's Fermi level to the bulk's HSE06 band edges through the electrostatic potential in that middle. It and the interface energy are means of the cell's two interfaces. The interface energy is against the bulk semiconductor and the strained contact, whose strain energy is the learned potential's, at the chemical potentials given, which are in the middle of any range that is left free, and against the pure element for any added atoms. That with no reservoir has each cell at the potentials that favour it least, of those that the two crystals allow. A relaxation has settled once its forces are under 0.12 eV/Å and the next step promises under 0.03 eV, or once they are under 0.35 eV/Å and two steps have gained under 0.03 eV.", "check_against_measurements": {"summary": "This method failed its comparison with measurements on such contacts. Against published electron barriers of 28 contacts on ZnO and β-Ga₂O₃, it was 0.57 eV off (root mean square), and 0.28 eV too low on average. The difference between two contacts was 0.75 eV off, which is worse than the 0.25 eV of predicting none, as it makes barriers vary with the metal far more than measured ones do. Compounds and interface energies are unchecked. That comparison came before the search was made to favour stoichiometric faces, and a rerun of most of its cases was still worse than predicting none. The calculated gaps of ZnO and β-Ga₂O₃ are only 2.50 and 4.19 eV, against a measured 3.35 (as quoted in Allen's thesis, University of Canterbury, 2008) and 4.88 (as quoted by Mock et al., Physical Review B 96, 245205, 2017), so hole barriers are probably too low. So these values are this method's, and aren't known to be a real contact's.", "properties": {}}, "notes": ["every interface is clean and at 0 K; the search lets the outer 3 to 4 Å of each crystal mix, which for a reactive metal can take up most or all of the contact, as that may be only 11 Å thick", "the search is short and can miss the lowest arrangement, and the barriers have no image lowering or band bending", "the k-mesh is shifted to leave out the zone's centre, so states at a band's very edge aren't sampled; a negative barrier means that the Fermi level lies in the band, and its size is rough", "in choosing the cells, any more or less O than a stoichiometric face has was priced at whichever end of the semiconductor's range of chemical potentials favours it least"], "caution": "Some of these results are doubtful; see the notes after them.", "electron_barrier_eV": -0.15, "hole_barrier_eV": 4.33, "hse06_band_gap_eV": 4.19, "interface_energy_J_per_m2": -4.98, "interface_energy_with_no_reservoir_J_per_m2": -3.11, "values_are": "means over the cells", "cells_without_a_result": 0, "barrier_standard_error_eV": 0.28, "barrier_standard_error_is": "from the difference between a cell's two interfaces", "chemical_potentials_against_the_elements_eV": {"Ga": -2.61, "O": -1.74, "Zr": 0.0}, "cells": [{"contact_face": "(10-11)", "contact_strains_percent": [0.8, -3.0], "area_angstrom2": 37.2, "formula": "Ga30O51Zr21", "electron_barrier_eV": -0.14, "hole_barrier_eV": 4.33, "interface_energy_J_per_m2": -5.4, "rough_electron_barriers_at_the_semiconductors_upper_and_lower_faces_from_the_field_in_its_middle_eV": [0.32, -0.61], "k_mesh": [4, 4, 1], "largest_force_eV_per_angstrom": 0.24, "relaxation_settled": true, "thickest_mixed_layer_angstrom": 3.9, "contact_atoms": 21, "contact_atoms_over_3.6_angstrom_from_the_semiconductors": 6, "structure_from_the_learned_potential": {"lattice_angstrom": [[-6.077, 0.0, 0.0], [1.519, -6.128, 0.0], [0.548, -1.853, 35.909]], "species": ["Zr", "O", "Zr", "Zr", "Zr", "Ga", "Ga", "O", "Zr", "O", "Zr", "Zr", "O", "O", "O", "O", "O", "Ga", "Ga", "O", "Ga", "Ga", "O", "O", "O", "O", "Ga", "Ga", "O", "O", "Ga", "Ga", "O", "O", "O", "O", "Ga", "Ga", "O", "O", "Ga", "Ga", "O", "O", "O", "O", "Ga", "Ga", "O", "O", "Ga", "Ga", "O", "O", "O", "O", "Ga", "Ga", "O", "O", "Ga", "Ga", "O", "O", "O", "O", "Ga", "Ga", "O", "O", "Ga", "Ga", "O", "O", "O", "O", "Ga", "Ga", "O", "O", "Ga", "Ga", "O", "O", "Zr", "Zr", "O", "O", "O", "Zr", "Zr", "O", "Zr", "Zr", "Zr", "Zr", "Zr", "Zr", "Zr", "Zr", "Zr", "Zr"], "cartesian_positions_angstrom": [[-4.571, -5.947, -13.995], [-0.71, -4.945, -13.475], [0.399, -2.995, -13.237], [-2.74, -1.055, -13.428], [-2.617, -4.173, -12.684], [-4.679, -0.791, -11.614], [0.791, -5.603, -11.405], [-2.604, -3.778, -10.453], [-1.265, -2.023, -10.477], [-0.04, -3.873, -10.391], [-4.385, -2.783, -9.885], [-1.443, -5.408, -9.596], [-2.807, -1.446, -9.048], [0.112, -1.67, -8.844], [-2.912, -5.534, -8.087], [-0.046, -5.543, -8.051], [-4.474, -3.212, -7.459], [-1.508, -1.253, -7.44], [-4.637, -1.148, -7.371], [-1.476, -3.208, -7.316], [0.062, -4.15, -6.858], [-2.981, -4.161, -6.831], [-0.035, -0.942, -6.257], [-3.062, -1.068, -6.306], [-3.039, -4.615, -5.078], [0.02, -4.578, -5.088], [0.0, -1.377, -4.484], [-3.038, -1.377, -4.484], [-4.557, -2.371, -4.196], [-1.519, -2.371, -4.196], [-4.557, -4.28, -3.866], [-1.519, -4.28, -3.866], [0.0, -0.043, -3.178], [-3.038, -0.043, -3.178], [-3.038, -4.115, -2.462], [0.0, -4.115, -2.462], [-3.038, -6.005, -1.775], [0.0, -6.005, -1.775], [-4.557, -1.787, -1.445], [-1.519, -1.787, -1.445], [-3.038, -2.78, -1.156], [0.0, -2.78, -1.156], [-4.557, -5.652, -0.616], [-1.519, -5.652, -0.616], [-3.038, -3.248, 0.616], [0.0, -3.248, 0.616], [-4.557, -6.119, 1.156], [-1.519, -6.119, 1.156], [-4.557, -0.985, 1.445], [-1.519, -0.985, 1.445], [-4.557, -2.894, 1.775], [-1.519, -2.894, 1.775], [-4.557, -4.785, 2.462], [-1.519, -4.785, 2.462], [-3.038, -2.729, 3.178], [0.0, -2.729, 3.178], [-3.038, -4.619, 3.866], [0.0, -4.619, 3.866], [-4.557, -0.401, 4.196], [-1.519, -0.401, 4.196], [-3.038, -1.394, 4.484], [0.0, -1.394, 4.484], [-4.556, -4.245, 5.044], [-1.521, -4.259, 5.04], [-3.053, -1.821, 6.289], [0.016, -1.824, 6.277], [-1.506, -4.775, 6.775], [-4.575, -4.706, 6.795], [0.014, -5.709, 7.141], [-3.054, -5.646, 7.247], [-1.497, -1.466, 7.414], [-4.588, -1.445, 7.459], [-1.452, -3.409, 8.067], [-4.626, -3.402, 8.168], [-3.067, -1.362, 8.81], [-0.032, -1.364, 8.872], [-2.978, -3.252, 9.136], [-0.043, -3.266, 9.653], [-0.157, -5.167, 9.986], [-3.212, -4.847, 10.123], [-0.114, -0.035, 10.278], [-3.108, -0.279, 10.478], [-1.63, -2.891, 10.769], [-4.789, -2.886, 11.121], [-3.041, -3.627, 11.938], [-5.084, -1.211, 12.464], [-2.679, -5.332, 13.008], [-0.01, -2.724, 13.675], [-0.69, 0.004, 13.689], [-0.449, -4.63, 14.492], [-1.386, -1.603, 14.86], [-2.346, -3.576, 15.024], [-3.486, -5.495, 14.961], [-4.348, -2.564, 15.161], [-2.095, -3.647, 17.22], [-3.103, -0.461, 17.329], [0.874, -4.635, 17.444], [-0.042, -1.464, 17.772], [-3.778, -2.562, 19.565], [-3.342, -5.43, 20.063], [-0.631, -3.699, 20.008], [-1.889, -0.508, 20.302]]}, "structure_relaxed_in_r2scan": {"lattice_angstrom": [[-6.077, 0.0, 0.0], [1.519, -6.128, 0.0], [1.034, -1.499, 35.803]], "species": ["Zr", "O", "Zr", "Zr", "Zr", "Ga", "Ga", "O", "Zr", "O", "Zr", "Zr", "O", "O", "O", "O", "O", "Ga", "Ga", "O", "Ga", "Ga", "O", "O", "O", "O", "Ga", "Ga", "O", "O", "Ga", "Ga", "O", "O", "O", "O", "Ga", "Ga", "O", "O", "Ga", "Ga", "O", "O", "O", "O", "Ga", "Ga", "O", "O", "Ga", "Ga", "O", "O", "O", "O", "Ga", "Ga", "O", "O", "Ga", "Ga", "O", "O", "O", "O", "Ga", "Ga", "O", "O", "Ga", "Ga", "O", "O", "O", "O", "Ga", "Ga", "O", "O", "Ga", "Ga", "O", "O", "Zr", "Zr", "O", "O", "O", "Zr", "Zr", "O", "Zr", "Zr", "Zr", "Zr", "Zr", "Zr", "Zr", "Zr", "Zr", "Zr"], "cartesian_positions_angstrom": [[-4.676, -5.714, -13.956], [-0.718, -4.772, -13.443], [0.322, -2.739, -13.418], [-2.721, -0.844, -13.193], [-2.586, -4.018, -12.631], [-4.819, -0.64, -11.625], [0.785, -5.406, -11.294], [-2.588, -3.734, -10.402], [-1.237, -1.984, -10.507], [-0.044, -3.859, -10.257], [-4.375, -2.658, -9.96], [-1.488, -5.366, -9.564], [-2.828, -1.416, -9.037], [0.114, -1.632, -8.768], [-2.914, -5.511, -8.03], [-0.074, -5.53, -8.013], [-4.479, -3.182, -7.373], [-1.5, -1.23, -7.459], [-4.65, -1.137, -7.357], [-1.481, -3.175, -7.243], [0.062, -4.13, -6.858], [-2.991, -4.132, -6.812], [-0.044, -0.895, -6.224], [-3.063, -1.045, -6.283], [-3.036, -4.599, -5.041], [0.016, -4.56, -5.062], [0.0, -1.377, -4.484], [-3.038, -1.377, -4.484], [-4.557, -2.371, -4.196], [-1.519, -2.371, -4.196], [-4.557, -4.28, -3.866], [-1.519, -4.28, -3.866], [0.0, -0.043, -3.178], [-3.038, -0.043, -3.178], [-3.038, -4.115, -2.462], [0.0, -4.115, -2.462], [-3.038, -6.005, -1.775], [0.0, -6.005, -1.775], [-4.557, -1.787, -1.445], [-1.519, -1.787, -1.445], [-3.038, -2.78, -1.156], [0.0, -2.78, -1.156], [-4.557, -5.652, -0.616], [-1.519, -5.652, -0.616], [-3.038, -3.248, 0.616], [0.0, -3.248, 0.616], [-4.557, -6.119, 1.156], [-1.519, -6.119, 1.156], [-4.557, -0.985, 1.445], [-1.519, -0.985, 1.445], [-4.557, -2.894, 1.775], [-1.519, -2.894, 1.775], [-4.557, -4.785, 2.462], [-1.519, -4.785, 2.462], [-3.038, -2.729, 3.178], [0.0, -2.729, 3.178], [-3.038, -4.619, 3.866], [0.0, -4.619, 3.866], [-4.557, -0.401, 4.196], [-1.519, -0.401, 4.196], [-3.038, -1.394, 4.484], [0.0, -1.394, 4.484], [-4.555, -4.258, 5.02], [-1.52, -4.272, 5.012], [-3.05, -1.841, 6.258], [0.014, -1.854, 6.249], [-1.506, -4.775, 6.776], [-4.569, -4.709, 6.801], [0.017, -5.72, 7.077], [-3.052, -5.676, 7.169], [-1.492, -1.479, 7.423], [-4.584, -1.469, 7.456], [-1.462, -3.407, 8.03], [-4.602, -3.394, 8.136], [-3.056, -1.367, 8.778], [-0.014, -1.387, 8.825], [-2.96, -3.248, 9.153], [-0.002, -3.268, 9.69], [-0.113, -5.165, 9.96], [-3.176, -4.852, 10.095], [-0.074, -0.062, 10.294], [-3.098, -0.232, 10.466], [-1.611, -2.877, 10.734], [-4.726, -2.87, 11.085], [-3.008, -3.612, 11.936], [-5.001, -1.165, 12.518], [-2.654, -5.291, 12.996], [0.093, -2.748, 13.651], [-0.584, 0.02, 13.675], [-0.299, -4.652, 14.507], [-1.18, -1.598, 14.858], [-2.168, -3.537, 14.993], [-3.381, -5.467, 15.007], [-4.165, -2.518, 15.12], [-1.887, -3.56, 17.212], [-2.71, -0.401, 17.231], [1.047, -4.376, 17.508], [0.295, -1.247, 17.721], [-3.508, -2.356, 19.653], [-2.87, -5.202, 19.87], [-0.443, -3.172, 19.965], [-1.478, -0.099, 20.195]]}}, {"contact_face": "(10-11)", "contact_strains_percent": [0.8, -3.0], "area_angstrom2": 37.2, "formula": "Ga32O52Zr26", "electron_barrier_eV": -0.15, "hole_barrier_eV": 4.33, "interface_energy_J_per_m2": -4.57, "rough_electron_barriers_at_the_semiconductors_upper_and_lower_faces_from_the_field_in_its_middle_eV": [0.17, -0.46], "k_mesh": [4, 4, 1], "largest_force_eV_per_angstrom": 0.119, "relaxation_settled": true, "thickest_mixed_layer_angstrom": 3.2, "contact_atoms": 26, "contact_atoms_over_3.6_angstrom_from_the_semiconductors": 11, "structure_from_the_learned_potential": {"lattice_angstrom": [[-6.077, 0.0, 0.0], [1.519, -6.128, 0.0], [1.442, -1.38, 39.538]], "species": ["Zr", "Zr", "Zr", "Zr", "O", "Zr", "Zr", "Zr", "Zr", "O", "O", "Ga", "Ga", "Zr", "Zr", "O", "O", "O", "Ga", "Ga", "O", "O", "Ga", "Ga", "O", "O", "O", "O", "Ga", "Ga", "O", "O", "Ga", "Ga", "O", "O", "O", "O", "Ga", "Ga", "O", "O", "Ga", "Ga", "O", "O", "O", "O", "Ga", "Ga", "O", "O", "Ga", "Ga", "O", "O", "O", "O", "Ga", "Ga", "O", "O", "Ga", "Ga", "O", "O", "O", "O", "Ga", "Ga", "O", "O", "Ga", "Ga", "O", "O", "O", "O", "Ga", "Ga", "O", "O", "Ga", "Ga", "O", "O", "O", "O", "Ga", "Ga", "Zr", "Zr", "O", "Zr", "Zr", "O", "O", "O", "Zr", "Zr", "Zr", "Zr", "Zr", "Zr", "Zr", "Zr", "Zr", "Zr", "Zr", "Zr"], "cartesian_positions_angstrom": [[-1.238, -6.1, -15.128], [-2.019, -3.013, -15.085], [-5.1, -2.244, -14.982], [-4.257, -5.34, -14.92], [-4.409, -5.423, -12.808], [-0.128, -4.18, -12.616], [-1.128, -1.125, -12.475], [-4.242, -0.689, -12.42], [-3.183, -3.63, -12.232], [-0.136, -5.625, -10.924], [-2.788, -5.308, -10.863], [-5.415, -2.5, -10.517], [-2.814, -2.064, -9.977], [-4.476, -5.768, -9.786], [-1.402, -4.656, -9.508], [0.201, -1.453, -8.748], [0.139, -5.42, -8.197], [-2.961, -5.435, -8.168], [-1.589, -1.361, -7.672], [-4.616, -1.257, -7.308], [-1.412, -3.381, -7.393], [-4.484, -3.185, -7.135], [-2.988, -4.167, -6.78], [0.13, -4.216, -6.759], [-0.104, -0.956, -6.287], [-3.015, -0.974, -6.329], [-3.021, -4.663, -5.05], [0.007, -4.656, -5.028], [0.0, -1.377, -4.484], [-3.038, -1.377, -4.484], [-4.557, -2.371, -4.196], [-1.519, -2.371, -4.196], [-4.557, -4.28, -3.866], [-1.519, -4.28, -3.866], [0.0, -0.043, -3.178], [-3.038, -0.043, -3.178], [-3.038, -4.115, -2.462], [0.0, -4.115, -2.462], [-3.038, -6.005, -1.775], [0.0, -6.005, -1.775], [-4.557, -1.787, -1.445], [-1.519, -1.787, -1.445], [-3.038, -2.78, -1.156], [0.0, -2.78, -1.156], [-4.557, -5.652, -0.616], [-1.519, -5.652, -0.616], [-3.038, -3.248, 0.616], [0.0, -3.248, 0.616], [-4.557, -6.119, 1.156], [-1.519, -6.119, 1.156], [-4.557, -0.985, 1.445], [-1.519, -0.985, 1.445], [-4.557, -2.894, 1.775], [-1.519, -2.894, 1.775], [-4.557, -4.785, 2.462], [-1.519, -4.785, 2.462], [-3.038, -2.729, 3.178], [0.0, -2.729, 3.178], [-3.038, -4.619, 3.866], [0.0, -4.619, 3.866], [-4.557, -0.401, 4.196], [-1.519, -0.401, 4.196], [-3.038, -1.394, 4.484], [0.0, -1.394, 4.484], [-4.558, -4.248, 5.038], [-1.518, -4.251, 5.04], [-3.041, -1.84, 6.282], [0.004, -1.836, 6.284], [-4.558, -4.73, 6.785], [-1.516, -4.732, 6.79], [-3.038, -5.699, 7.162], [0.002, -5.708, 7.17], [-1.521, -1.493, 7.406], [-4.555, -1.483, 7.416], [-1.509, -3.385, 8.1], [-4.556, -3.401, 8.113], [0.029, -1.32, 8.874], [-3.056, -1.343, 8.869], [-0.016, -3.232, 9.474], [-3.051, -3.24, 9.481], [-2.949, -5.136, 9.954], [0.014, -5.142, 9.956], [-6.02, 0.037, 10.121], [-2.98, -0.07, 10.207], [-1.544, -2.792, 10.612], [-4.595, -3.001, 10.69], [-4.408, -6.119, 12.042], [-2.911, -0.414, 12.065], [-4.821, -3.786, 12.349], [-1.651, -3.262, 12.37], [-2.75, -5.708, 13.382], [-1.222, -0.57, 13.579], [-5.453, -1.464, 14.357], [-3.431, -2.652, 14.541], [-0.312, -3.599, 14.596], [-3.053, -0.611, 14.656], [-2.285, -4.334, 15.316], [0.582, -5.657, 15.562], [-5.812, -1.188, 16.516], [-4.796, -4.209, 17.044], [-2.792, -0.084, 16.745], [-1.884, -3.161, 17.259], [-3.211, -5.191, 19.373], [-4.033, -2.058, 19.287], [-0.248, -4.354, 19.666], [-1.021, -1.165, 19.48], [-3.018, -0.202, 21.857], [-2.298, -3.237, 21.804], [-4.593, -5.514, 22.136], [-5.373, -2.425, 22.073]]}, "structure_relaxed_in_r2scan": {"lattice_angstrom": [[-6.077, 0.0, 0.0], [1.519, -6.128, 0.0], [1.171, -1.527, 39.459]], "species": ["Zr", "Zr", "Zr", "Zr", "O", "Zr", "Zr", "Zr", "Zr", "O", "O", "Ga", "Ga", "Zr", "Zr", "O", "O", "O", "Ga", "Ga", "O", "O", "Ga", "Ga", "O", "O", "O", "O", "Ga", "Ga", "O", "O", "Ga", "Ga", "O", "O", "O", "O", "Ga", "Ga", "O", "O", "Ga", "Ga", "O", "O", "O", "O", "Ga", "Ga", "O", "O", "Ga", "Ga", "O", "O", "O", "O", "Ga", "Ga", "O", "O", "Ga", "Ga", "O", "O", "O", "O", "Ga", "Ga", "O", "O", "Ga", "Ga", "O", "O", "O", "O", "Ga", "Ga", "O", "O", "Ga", "Ga", "O", "O", "O", "O", "Ga", "Ga", "Zr", "Zr", "O", "Zr", "Zr", "O", "O", "O", "Zr", "Zr", "Zr", "Zr", "Zr", "Zr", "Zr", "Zr", "Zr", "Zr", "Zr", "Zr"], "cartesian_positions_angstrom": [[-1.285, -6.184, -15.126], [-2.045, -3.117, -15.095], [-5.094, -2.314, -14.876], [-4.275, -5.414, -14.843], [-4.455, -5.503, -12.727], [-0.145, -4.244, -12.54], [-1.15, -1.208, -12.404], [-4.272, -0.763, -12.394], [-3.211, -3.706, -12.144], [-0.156, -5.672, -10.877], [-2.795, -5.409, -10.831], [-5.468, -2.508, -10.432], [-2.831, -2.165, -9.962], [-4.494, -5.756, -9.757], [-1.406, -4.585, -9.538], [0.183, -1.443, -8.71], [0.109, -5.414, -8.166], [-2.951, -5.448, -8.13], [-1.626, -1.332, -7.692], [-4.616, -1.214, -7.305], [-1.428, -3.344, -7.358], [-4.495, -3.158, -7.076], [-2.997, -4.156, -6.792], [0.111, -4.198, -6.767], [-0.09, -0.916, -6.25], [-3.027, -0.944, -6.292], [-3.022, -4.628, -5.03], [0.004, -4.625, -5.011], [0.0, -1.377, -4.484], [-3.038, -1.377, -4.484], [-4.557, -2.371, -4.196], [-1.519, -2.371, -4.196], [-4.557, -4.28, -3.866], [-1.519, -4.28, -3.866], [0.0, -0.043, -3.178], [-3.038, -0.043, -3.178], [-3.038, -4.115, -2.462], [0.0, -4.115, -2.462], [-3.038, -6.005, -1.775], [0.0, -6.005, -1.775], [-4.557, -1.787, -1.445], [-1.519, -1.787, -1.445], [-3.038, -2.78, -1.156], [0.0, -2.78, -1.156], [-4.557, -5.652, -0.616], [-1.519, -5.652, -0.616], [-3.038, -3.248, 0.616], [0.0, -3.248, 0.616], [-4.557, -6.119, 1.156], [-1.519, -6.119, 1.156], [-4.557, -0.985, 1.445], [-1.519, -0.985, 1.445], [-4.557, -2.894, 1.775], [-1.519, -2.894, 1.775], [-4.557, -4.785, 2.462], [-1.519, -4.785, 2.462], [-3.038, -2.729, 3.178], [0.0, -2.729, 3.178], [-3.038, -4.619, 3.866], [0.0, -4.619, 3.866], [-4.557, -0.401, 4.196], [-1.519, -0.401, 4.196], [-3.038, -1.394, 4.484], [0.0, -1.394, 4.484], [-4.557, -4.258, 5.013], [-1.517, -4.262, 5.017], [-3.03, -1.838, 6.265], [0.011, -1.833, 6.265], [-4.55, -4.728, 6.782], [-1.509, -4.729, 6.791], [-3.03, -5.706, 7.081], [0.01, -5.714, 7.094], [-1.51, -1.488, 7.429], [-4.543, -1.48, 7.434], [-1.491, -3.381, 8.068], [-4.544, -3.397, 8.08], [0.044, -1.306, 8.842], [-3.039, -1.334, 8.846], [0.012, -3.244, 9.462], [-3.025, -3.247, 9.482], [-2.932, -5.153, 9.857], [0.012, -5.163, 9.883], [-6.01, 0.046, 10.14], [-2.98, -0.078, 10.255], [-1.506, -2.798, 10.556], [-4.556, -3.006, 10.636], [-4.397, -6.069, 12.009], [-2.946, -0.442, 12.085], [-4.801, -3.664, 12.364], [-1.502, -3.231, 12.339], [-2.737, -5.591, 13.473], [-1.17, -0.434, 13.581], [-5.377, -1.261, 14.392], [-3.375, -2.538, 14.53], [-0.259, -3.501, 14.586], [-2.99, -0.522, 14.721], [-2.268, -4.24, 15.145], [0.617, -5.613, 15.658], [-5.796, -1.124, 16.581], [-4.972, -4.115, 17.124], [-2.643, -0.257, 16.837], [-1.957, -3.301, 17.216], [-3.313, -5.361, 19.281], [-4.029, -2.226, 19.337], [-0.34, -4.537, 19.739], [-1.021, -1.394, 19.516], [-3.209, -0.408, 21.798], [-2.463, -3.437, 21.786], [-4.76, -5.725, 22.134], [-5.539, -2.639, 22.126]]}}], "notes_on_the_results": {"notes": ["in cells 1 and 2 one or more of the contact's atoms have at least four O neighbours, as in their oxide, which the mixed layer's thickness can miss; the barrier is that of this reacted interface", "in cells 1 and 2 the two interfaces together hold much more O than the semiconductor's formula gives, as the search could add and remove atoms; a real contact with less O to draw on could have another barrier", "at electron barriers under 0.31 eV the Fermi level is inside r²SCAN's own conduction band, whose electrons may hold the barrier up", "in all of its cells the two crystals have mixed, so the interface isn't abrupt: the barrier there is that of the mixed layer found, and not of the contact's own crystal and face, and the interface energy includes the heat of that reaction, as far as this thin cell and short search let it go", "the search could add or remove atoms at the chemical potentials given, as if from a reservoir, and the interface energy includes what that gained; had the two crystals been their only source, with pure elements left over, the same cells would give −3.11 J/m², or less if those elements reacted in turn", "the valence edge is the highest level on the k-mesh, without spin–orbit coupling, so the gap and the hole barrier may be a little over this method's converged values"]}, "run_times": ["structure search with the learned potential PET-MAD, 5 runs (102 to 225 atoms): 463 to 840 s each on 16 vCPUs (AMD EPYC).", "r²SCAN relaxation, 2 runs (102 to 110 atoms): 115 to 167 s each on 16 vCPUs (Intel Xeon).", "r²SCAN single point (102 atoms): 473 s on 16 vCPUs (Intel Xeon).", "r²SCAN single point (110 atoms): 99 s on 16 vCPUs (Intel Xeon)."]}